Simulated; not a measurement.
{"property": "hyperfine couplings of a paramagnetic defect, as ESR and ENDOR would see them", "host": "silicon", "formula": "Si", "defect": "Ag on a site of Si", "symbol": "Ag_Si", "charge": -2, "spin_S": "1/2", "method": "Every coupling is calculated by DFT, and not measured, in the plane-wave PAW program VASP 6.6.1 (a patched build), with the tensors as in Szász, Hornos, Marsman and Gali (Phys. Rev. B 88, 075202). Each is under its method's name: the screened hybrid HSE06; DD-PBE0, an unscreened hybrid with a share of 1/ε∞ = 0.089 of exact exchange (with ε∞ from HSE06 in our DFT code); the meta-GGA r²SCAN; or the GGA PBEsol. With less exact exchange a trapped carrier tends to spread further. The cell has 216 sites, on r²SCAN's lattice from our DFT code, with the Γ point alone, a cutoff of 400 eV and the PAW files Ag_sv_GW and Si_GW. The starting structure and the spin came from an earlier search over sites, shapes and spins, in r²SCAN and HSE06 in our DFT code. That state was first relaxed more tightly in HSE06 in that program. HSE06 relaxed it at that spin, aiming at forces under 0.05 eV/Å. Each method was then made self-consistent at that one structure and spin, from HSE06's orbitals. To show the one k-point's error, which is probably smaller in the hybrids, PBEsol was also run on a 2×2×2 Monkhorst–Pack mesh. The contact term includes VASP's perturbative term for the core's polarisation at Ag, which VASP finds with a GGA's potential in every method. It leaves out the frozen core's polarisation at Si. The calculation is scalar-relativistic, with no spin–orbit coupling, and so has no g shift and no orbital term. It has no vibrations either. Nuclear spins, moments and abundances are from EasySpin's table, after Stone (IAEA INDC(NDS)-0658 and 0650).", "lab_check": "For transition-metal guests' own nuclei, the method missed its check against 28 measured couplings: HSE06's median error in a coupling's size was 39%, with 8 within 30%. DD-PBE0's was 39%, r²SCAN's 51% and PBEsol's 48%. Even the 16 d³ and d⁵ ions of V to Fe, which have little orbital moment, were all too small in size in HSE06, by 30 to 57%. The 5 d⁷ and d⁸ ions of Co, Ni and Cu, whose orbital term is left out, were all too large, by 15 to 216%. For nuclei other than transition-metal guests' own, the method passed its check against 73 measured couplings of 45 centres: HSE06's median error in a coupling's size was 7%, with 65 within 30%. DD-PBE0's was 7%, r²SCAN's 10% and PBEsol's 19%. HSE06's median error in 16 measured quadrupole couplings' sizes was 8%, and 58 of 71 centres had the point group of their source's model. Signs weren't checked, and many of the measured values were read from abstracts or from others' tables. Another 8 measured centres have no finished calculation.", "known_error": "In tests in HSE06 on a few centres, the largest coupling of the atom with the most spin changed by up to 7% in a cell twice as large (5 centres, in SiC, AlN, Si₃N₄ and HfO₂), by up to 3% with a higher cutoff and finer grids (9 centres), and by under 1% when relaxed further (10). In the first two of those tests, weaker couplings changed by up to 11% and 6%. All of those were at the Γ point. For five more centres in smaller cells of InGaZnO₄, In₂O₃ and ZnO, three of them at a mean-value point, the higher cutoff and finer grids changed none by over 4%. In narrower gaps the spin reaches further, and the errors are larger: for Se⁺ in Si, in PBEsol, 512 sites on a mesh changed the nearest Si's coupling by about 20%, and a weaker one by over a factor of two. Each PAW file was tested on a few small radicals or free ions, against all-electron X2C in PySCF in the same functional, with the coupling's operator by our own code. Each isotope below has VASP's error in a for the worst test with s-like spin, and for the worst with pure p or d spin, whose a comes from polarisation alone, where there was such a test. Those errors are percentages of the all-electron HSE06 value, and a positive one lies on the side away from zero. With p or d spin, much of r²SCAN's and PBEsol's difference from HSE06 in a is this error in the core's treatment, so b and the atoms' spins compare the functionals more fairly. The field gradients weren't tested in that way. Quadrupole couplings of B, Zn, Ga, Ge and In may be somewhat off. Searching 61 defects again, with three times the random moves, found a lower state at 7 of their 183 stable charges (4%).", "definitions": "Couplings are for H = S·A·I, with the state's whole spin S, and include the sign of the isotope's magnetic moment. The isotropic part a is the contact term. The axial part b is half of the dipolar principal value of largest size, so an axial tensor has a + 2b along its axis and a − b across it. At g = 2, 28.0 MHz splits a line by 1 mT. Vzz is the electric field gradient's principal value of largest size, and η is |Vxx − Vyy|/|Vzz|. In the methods other than HSE06, b and Vzz are from the principal values whose axes lie nearest to HSE06's. An atom's spin is the net spin, in electrons, of all the space that is nearer to it than to any other atom, so a vacancy's is shared among its neighbours. The parts by angular momentum are those within its PAW sphere, which misses much of a diffuse orbital and can take in some of a neighbour's. Places are in Å from the defect's middle. They and the axes are in the Cartesian frame of the primitive cell below. A small v is a vacancy.", "notes": ["In PBEsol a level is partly filled, or a filled one lies above an empty one, so there the state isn't a gapped ground state at this spin.", "In PBEsol the largest coupling of the atom with the most spin differs between the one k-point and the mesh by 43% of the larger, so the other methods' values may be rough too.", "Spin lies in the d shell of Ag. Except in high-spin d⁵ and octahedral d³, the missing orbital term can change its couplings by up to a factor of three, or even their sign.", "The energy changes little in HSE06 as the spin is shared otherwise among its atoms, so a real centre may share it otherwise, or show an average."], "structure_in_HSE06": {"in_words": "One Ag lies on a 4-fold site of Si, with 4 Si at 2.40 to 2.41 Å.", "atoms_as_element_x_y_z_spin": ["Ag 0.00 0.00 0.00 0.17", "Si 1.42 1.31 1.42 0.11", "Si -1.43 1.30 -1.44 0.11", "Si -1.43 -1.33 1.41 0.11", "Si 1.42 -1.33 -1.43 0.11"]}, "spin_on_all_atoms_by_element": {"HSE06": {"Ag": 0.17, "Si": 0.83}, "DD-PBE0": {"Ag": 0.16, "Si": 0.84}, "r²SCAN": {"Ag": 0.16, "Si": 0.84}, "PBEsol": {"Ag": 0.07, "Si": 0.93}, "PBEsol on the mesh": {"Ag": 0.15, "Si": 0.85}}, "isotopes": {"¹⁰⁷Ag": {"I": "1/2", "γ/2π_MHz/T": -1.731, "natural_abundance_percent": 51.839, "tests_on_radicals": {"with pure d spin": {"all_electron_a_in_HSE06_MHz": 108, "VASP's_error_percent": {"HSE06": 2}}, "with s-like spin": {"all_electron_a_in_HSE06_MHz": -1759, "VASP's_error_percent": {"HSE06": 1, "r²SCAN": 1, "PBEsol": 0}}, "VASP's_error_in_b_in_HSE06_percent": 1}}, "²⁹Si": {"I": "1/2", "γ/2π_MHz/T": -8.465, "natural_abundance_percent": 4.6832, "tests_on_radicals": {"with s-like spin": {"all_electron_a_in_HSE06_MHz": -416, "VASP's_error_percent": {"HSE06": 1, "r²SCAN": -5, "PBEsol": 2}}, "with pure p spin": {"all_electron_a_in_HSE06_MHz": -145, "VASP's_error_percent": {"HSE06": 3, "r²SCAN": -15, "PBEsol": 8}}, "VASP's_error_in_b_in_HSE06_percent": -1}}}, "about_the_shells": "No symmetry was imposed on the runs. The approximate point group has those of the crystal's operations that keep the nearby atoms within 0.07 Å (0.2 Å in a flexible network, if its bonds match), and the main spins and their couplings within 15%, in HSE06 or on a mesh if one was run. Spins and tensors are averaged over it, since the supercell and its k-point often have less symmetry than the defect. Where they split like nuclei by more than that, the group found is too low. A shell is the nuclei of one element that lie about as far from the defect's middle and whose principal values match within about 5% of the largest, by symmetry or by chance. Its values are their mean, and its place, neighbours and axis are those of one of them. Only the defect's own atoms, those with the most spin and the most strongly coupled are given, and none that lies nearly as close to the defect's image in the next cell. The values are for one frozen structure, whose spin can be gathered on fewer atoms than ESR finds. A real centre that hops or tunnels between like distortions shows their average, and one on another of the host's sites may differ.", "approximate_point_group": "D2d", "shells": [{"nucleus": "¹⁰⁷Ag", "count": 1, "role": "the defect's own and the one with the most spin in HSE06", "caution": "Some of these results are doubtful; see the notes after them.", "place_Å": "0.00 0.00 0.00", "neighbours": "4 Si at 2.40 to 2.41 Å", "spin_on_each_atom": {"HSE06": 0.171, "DD-PBE0": 0.162, "r²SCAN": 0.16, "PBEsol": 0.073, "PBEsol on the mesh": 0.147}, "spin_in_its_sphere_in_HSE06": {"s": -0.002, "p": 0.027, "d": 0.047}, "isotropic_a_MHz": {"HSE06": 18.4, "DD-PBE0": 13.3, "r²SCAN": 20.7, "PBEsol": 3.22, "PBEsol on the mesh": 5.51}, "core's_part_of_a_in_HSE06_MHz": 2.69, "axial_b_MHz": {"HSE06": -11.6, "DD-PBE0": -10.4, "r²SCAN": -11.1, "PBEsol on the mesh": -8.38}, "principal_values_in_HSE06_MHz": [30.0, 30.0, -4.82], "axis_of_b_in_HSE06": "0.00 1.00 0.00", "notes_on_the_results": {"caution": ["Between the one k-point and the mesh, PBEsol differs by over a third in this shell's largest hyperfine coupling, so every method is rough there."]}}, {"nucleus": "²⁹Si", "count": 4, "caution": "Some of these results are doubtful; see the notes after them.", "place_Å": "1.42 1.31 1.42", "from_the_nearest_atom_with_the_most_spin_Å": 2.4, "neighbours": "3 Si at 2.30 to 2.34 Å and 1 Ag at 2.40 Å", "spin_on_each_atom": {"HSE06": 0.108, "DD-PBE0": 0.1, "r²SCAN": 0.103, "PBEsol": 0.046, "PBEsol on the mesh": 0.088}, "spin_in_its_sphere_in_HSE06": {"s": 0.009, "p": 0.037, "d": 0.002}, "isotropic_a_MHz": {"HSE06": -76.0, "DD-PBE0": -64.8, "r²SCAN": -69.9, "PBEsol": -25.2, "PBEsol on the mesh": -53.0}, "axial_b_MHz": {"HSE06": -12.1, "DD-PBE0": -11.1, "r²SCAN": -11.4, "PBEsol": -5.15, "PBEsol on the mesh": -9.5}, "principal_values_in_HSE06_MHz": [-100, -65.1, -62.8], "axis_of_b_in_HSE06": "0.54 0.64 0.54", "notes_on_the_results": {"caution": ["Between the one k-point and the mesh, PBEsol differs by over a third in this shell's largest hyperfine coupling, so every method is rough there."]}}, {"nucleus": "²⁹Si", "count": 8, "place_Å": "-4.10 4.07 -1.36", "from_the_nearest_atom_with_the_most_spin_Å": 5.93, "neighbours": "4 Si at 2.35 to 2.36 Å", "spin_on_each_atom": {"HSE06": 0.016, "DD-PBE0": 0.016, "r²SCAN": 0.016, "PBEsol": 0.009, "PBEsol on the mesh": 0.016}, "spin_in_its_sphere_in_HSE06": {"s": 0.002, "p": 0.005, "d": 0.001}, "isotropic_a_MHz": {"HSE06": -15.0, "DD-PBE0": -14.7, "r²SCAN": -16.9, "PBEsol": -12.5, "PBEsol on the mesh": -15.1}, "axial_b_MHz": {"HSE06": -1.93, "DD-PBE0": -1.87, "r²SCAN": -1.91, "PBEsol": -0.79, "PBEsol on the mesh": -1.77}, "principal_values_in_HSE06_MHz": [-18.9, -13.3, -12.9], "axis_of_b_in_HSE06": "-0.57 0.60 -0.57"}, {"nucleus": "²⁹Si", "count": 8, "caution": "Some of these results are doubtful; see the notes after them.", "place_Å": "-2.73 2.68 -0.05", "from_the_nearest_atom_with_the_most_spin_Å": 3.82, "neighbours": "4 Si at 2.34 to 2.37 Å", "spin_on_each_atom": {"HSE06": 0.02, "DD-PBE0": 0.02, "r²SCAN": 0.019, "PBEsol": 0.01, "PBEsol on the mesh": 0.019}, "spin_in_its_sphere_in_HSE06": {"s": 0.001, "p": 0.004, "d": 0.002}, "isotropic_a_MHz": {"HSE06": -7.68, "DD-PBE0": -6.92, "r²SCAN": -7.67, "PBEsol": -0.89, "PBEsol on the mesh": -9.18}, "axial_b_MHz": {"HSE06": -1.71, "DD-PBE0": -1.71, "r²SCAN": -1.65, "PBEsol": -0.83, "PBEsol on the mesh": -1.53}, "principal_values_in_HSE06_MHz": [-11.1, -6.32, -5.63], "axis_of_b_in_HSE06": "-0.55 0.62 0.56", "notes_on_the_results": {"caution": ["Between the one k-point and the mesh, PBEsol differs by over a third in this shell's largest hyperfine coupling, so every method is rough there."]}}, {"nucleus": "²⁹Si", "count": 8, "place_Å": "-5.46 5.44 -0.02", "from_the_nearest_atom_with_the_most_spin_Å": 7.71, "neighbours": "4 Si at 2.35 to 2.36 Å", "spin_on_each_atom": {"HSE06": 0.007, "DD-PBE0": 0.007, "r²SCAN": 0.008, "PBEsol": 0.008, "PBEsol on the mesh": 0.008}, "spin_in_its_sphere_in_HSE06": {"s": 0.001, "p": 0.003}, "isotropic_a_MHz": {"HSE06": -5.66, "DD-PBE0": -6.23, "r²SCAN": -7.58, "PBEsol": -6.67, "PBEsol on the mesh": -6.53}, "axial_b_MHz": {"HSE06": -0.92, "DD-PBE0": -0.97, "r²SCAN": -1.0, "PBEsol": -0.82, "PBEsol on the mesh": -0.85}, "principal_values_in_HSE06_MHz": [-7.5, -4.81, -4.68], "axis_of_b_in_HSE06": "0.65 -0.64 -0.40"}, {"nucleus": "²⁹Si", "count": 4, "place_Å": "-2.78 0.01 -2.79", "from_the_nearest_atom_with_the_most_spin_Å": 3.94, "neighbours": "4 Si at 2.31 to 2.36 Å", "spin_on_each_atom": {"HSE06": -0.001, "DD-PBE0": 0.0, "r²SCAN": -0.001, "PBEsol": 0.002, "PBEsol on the mesh": 0.003}, "spin_in_its_sphere_in_HSE06": {"s": -0.001, "p": -0.001, "d": 0.001}, "isotropic_a_MHz": {"HSE06": 5.51, "DD-PBE0": 3.8, "r²SCAN": 3.57, "PBEsol": 0.52, "PBEsol on the mesh": 0.86}, "axial_b_MHz": {"HSE06": -0.24, "DD-PBE0": -0.16, "r²SCAN": -0.25, "PBEsol": -0.02, "PBEsol on the mesh": 0.0}, "principal_values_in_HSE06_MHz": [5.86, 5.64, 5.03], "axis_of_b_in_HSE06": "0.61 -0.50 0.61"}], "agreement_between_methods": {"about": "Each is against HSE06. The overlap is 1 − Σ|s − s′|/Σ(|s| + |s′|) over all atoms, and is 1 where their spins are the same. The counts and the mean are over the shells above that have a principal value of 5 MHz or more in HSE06, and the mean is of the changes' sizes, in the principal value whose axis lies nearest to that of HSE06's largest.", "DD-PBE0": {"overlap_of_the_atoms'_spins": 0.96, "shells_with_the_same_sign_of_a": "6 of 6", "same_strongest_shell": true, "mean_change_in_the_largest_principal_value_percent": 14}, "r²SCAN": {"overlap_of_the_atoms'_spins": 0.96, "shells_with_the_same_sign_of_a": "6 of 6", "same_strongest_shell": true, "mean_change_in_the_largest_principal_value_percent": 14}, "PBEsol": {"overlap_of_the_atoms'_spins": 0.53, "shells_with_the_same_sign_of_a": "6 of 6", "same_strongest_shell": true, "mean_change_in_the_largest_principal_value_percent": 57}}, "host_crystal": {"space_group": "Fd-3m", "primitive_cell_Å": ["0.0000 2.7221 -2.7221", "-2.7221 -2.7221 0.0000", "0.0000 2.7221 2.7221"], "supercell_matrix": [[-3, -6, -3], [-3, 0, 3], [-3, 0, -3]], "nearest_image_Å": 16.3}, "run_times": ["a rough start in PBEsol or PBEsol+U, an HSE06 relaxation, and the couplings in HSE06 and then in the three other methods, and in PBEsol on a mesh, in VASP (216 atoms): 11,277 s on 32 vCPUs (AMD EPYC)."]}